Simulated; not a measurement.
{"formula": "Li4LaCu3F12", "space_group": "Im-3", "property": "relaxed structure and formation energy", "method": {"name": "r²SCAN", "program": "dft", "known_error": "On oxides and halides in our tests, it missed measured formation enthalpies by 0.07 eV per atom and volumes by 1% on average. Its competing phases and elements may have used any of our builds. Put on one zero, their energies agreed within 0.13 meV per atom in nine of ten, but about one magnetic run in fifty ended in another state."}, "notes": ["A learned potential took the relaxation's first steps, and DFT finished it. No distortion of lower symmetry was looked for, except any that an order of spins or orbitals brings, so the crystal may be unstable against one.", "The hull is built from a list of measured and predicted phases of these elements, in the same method. Most of those were relaxed by a learned potential and then loosely by DFT, which in a few left the potential's cell as it was.", "In our tests the cohesive energies of 22 transition metals missed by 0.4 eV per atom on average, and a compound carries its elements' errors in proportion.", "The states at the Fermi level are averaged over about 0.1 eV.", "The formation energy is relative to bcc Li, double hcp La, fcc Cu and F₂ molecules.", "Our list of phases has no other structure of this formula, so none was compared.", "Without a U, r²SCAN can turn an insulating oxide or halide with moments into a metal.", "r²SCAN can give a metal moments that are too large, or that the real one lacks, and can choose the wrong order."], "caution": "Some of these results are doubtful; see the notes after them.", "values": {"formation_energy_eV_per_atom": -2.83, "energy_above_hull_meV_per_atom": 27, "cohesive_energy_eV_per_atom": 4.45, "band_gap_eV": 0.0, "states_at_fermi_level_per_eV_per_atom": 0.76, "unenhanced_sommerfeld_coefficient_mJ_per_K2_per_mol_of_atoms": 1.8, "density_g_per_cm3": 4.74, "volume_Å3_per_atom": 10.26, "magnetic_order": "ferromagnetic", "kind_of_order_is_decided_in_this_method": false, "net_moment_μB_per_formula_unit": 2.0, "dimensions_of_bonding": 3, "is_polar": false, "nearest_neighbours_Å": {"Cu–F": 1.97, "Li–F": 1.98, "La–F": 2.57}, "neighbours": {"Li": "6 F at 1.98 Å [LiF₆ octahedron]", "La": "12 F at 2.57 Å [LaF₁₂ icosahedron]", "Cu": "4 F at 1.97 Å [CuF₄ square, angles 82 to 98°]", "F": "1 Cu at 1.97 Å, 2 Li at 1.98 Å and 1 La at 2.57 Å"}, "shortest_distances_of_other_pairs_Å": {"Li–La": 3.22, "Li–Cu": 3.22, "Li–Li": 3.72, "La–Cu": 3.72, "Cu–Cu": 3.72}, "lowest_mixture_of_other_formulas": [{"formula": "LiF", "space_group": "Fm-3m", "share_of_atoms": 0.4, "formation_energy_eV_per_atom": -3.171, "structure_is_from": "the Materials Project"}, {"formula": "CuF2", "space_group": "P2_1/c", "share_of_atoms": 0.375, "formation_energy_eV_per_atom": -1.833, "structure_is_from": "the Materials Project"}, {"formula": "LaF3", "space_group": "P-3c1", "share_of_atoms": 0.2, "formation_energy_eV_per_atom": -4.508, "structure_is_from": "the Materials Project"}, {"formula": "Cu", "share_of_atoms": 0.025}], "energy_above_that_mixture_meV_per_atom": 27}, "structure": {"cell": {"a": 7.431}, "sites": [["Li", "8c", 0.25, 0.25, 0.25], ["La", "2a", 0, 0, 0], ["Cu", "6b", 0, 0.5, 0.5], ["F", "24g", 0, 0.1736, 0.2997]], "relaxed_in": "r²SCAN", "before_relaxation": {"source": "a calculated one from the Alexandria database", "space_group": "Im-3", "cell": {"a": 7.556}, "sites": [["Li", "8c", 0.25, 0.25, 0.25], ["La", "2a", 0, 0, 0], ["Cu", "6b", 0, 0.5, 0.5], ["F", "24g", 0, 0.1708, 0.2987]]}}, "notes_on_the_results": {"notes": ["Through its 6 F, Li shares faces with 2 La, and corners with 6 Li (Li–F–Li 140°) and 6 Cu. Through its 12 F, La shares faces with 8 Li, and edges with 6 Cu. Through its 4 F, Cu shares edges with 2 La, and corners with 8 Li.", "The magnetic order is undecided, since the lowest states are too close to rank with confidence.", "Any gap is under 0.05 eV. Its Fermi level lies less than 0.1 eV above a gap of about 1.8 eV, with 1 electron between them for every 20 atoms, and less than 0.1 eV below a gap of about 2.8 eV, with 2 holes between them for every 20 atoms. A functional without exact exchange, or a high symmetry, can spread out a carrier that the real crystal traps."]}, "run_times": {"relaxation_and_ground_state": ["The learned potential PET-MAD, first guess at the structure, which DFT may not use (20 atoms): 16 s on 4 vCPUs (AMD EPYC).", "r²SCAN single point, 4 runs (20 atoms): from 5 s (5×5×5 k-mesh, light settings) to 23 s (6×6×6 k-mesh, spin-polarised, light settings) on 4 vCPUs, summing to 51 s.", "r²SCAN single point, 6 runs (spin-polarised): from 10 s to 42 s (both of those: 20 atoms, 8×8×8 k-mesh) on 16 vCPUs (Intel Xeon), summing to 2.4 min.", "r²SCAN relaxation (20 atoms, 6×6×6 k-mesh, spin-polarised, 5 steps): 12 s on 16 vCPUs (Intel Xeon).", "r²SCAN single point with band energies, 2 runs (20 atoms, 8×8×8 k-mesh, spin-polarised): 16 s (bands at 64 k-points) and 16 s (bands at 22 k-points) on 16 vCPUs (Intel Xeon).", "Together these used 55 vCPU-minutes."]}}